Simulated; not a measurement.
{"formula": "HfTi4Ru5", "space_group": "P4/mmm", "property": "Mössbauer parameters", "of": {"nucleus": "99Ru"}, "method": {"name": "r²SCAN", "program": "dft", "known_error": "In our tests its isomer shifts missed 11 measured ones by 0.06 mm/s on average, of a range of 1.9."}, "notes": ["The parameters are for atoms at rest. Velocities are for the γ ray of 89.4 keV. The coupling is eQVzz, for the excited level's tabulated quadrupole moment Q of +231 mb (Stone, IAEA, INDC(NDS)-0833, 2021). A site's number counts its element's sites in the structure's order.", "The isomer shift is against Ru metal, from the density at the nucleus by a straight line that is fitted to the measured shifts of 11 sites. Four of those are complex ions, which we calculated in salts of our own choice. We haven't compared this nucleus's calculated couplings with measured ones.", "Spin–orbit coupling is left out, which can move the gradients at and beside Hf. In our tests it moved some heavy elements' by next to nothing, and Bi's in Bi₂Se₃ by over half."], "values": {"sites": {"Ru1": {"isomer_shift_mm_per_s": 0.01, "quadrupole_coupling_mm_per_s": -0.12, "Vzz_1e21_V_per_m2": -1.53, "asymmetry": 0, "Vzz_axis": "along c"}, "Ru2": {"isomer_shift_mm_per_s": 0.0, "quadrupole_coupling_mm_per_s": 0.22, "Vzz_1e21_V_per_m2": 2.85, "asymmetry": 0, "Vzz_axis": "along c"}, "Ru3": {"isomer_shift_mm_per_s": 0.01, "quadrupole_coupling_mm_per_s": -0.1, "Vzz_1e21_V_per_m2": -1.31, "asymmetry": 0, "Vzz_axis": "along c"}}, "mean_isomer_shift_mm_per_s": 0.0}, "structure": {"cell": {"a": 3.099, "c": 15.523}, "sites": [["Hf", "1a", 0, 0, 0], ["Ti", "2g", 0, 0, 0.2054], ["Ti", "2g", 0, 0, 0.4018], ["Ru", "1d", 0.5, 0.5, 0.5], ["Ru", "2h", 0.5, 0.5, 0.1078], ["Ru", "2h", 0.5, 0.5, 0.3036]], "relaxed_in": "r²SCAN", "starting_structure": "a calculated one from the Alexandria database"}, "ground_state": {"method": "r²SCAN", "program": "dft", "energy_above_hull_meV_per_atom": 20, "magnetic_order": "none"}, "notes_on_the_results": {"notes": ["By Löwdin's projections, Ru1's d orbitals hold 7.42 electrons, and dxy + dx²−y² − (dxz + dyz)/2 − dz² is −0.01, with z along the axis of Vzz; Ru2's d orbitals hold 7.42 electrons, and dxy + dx²−y² − (dxz + dyz)/2 − dz² is +0.01, with z along the axis of Vzz; Ru3's d orbitals hold 7.42 electrons, and dxy + dx²−y² − (dxz + dyz)/2 − dz² is −0.01, with z along the axis of Vzz. These counts move charge from anions to cations, so they compare only between sites with like neighbours, and to about 0.03 electron. A positive imbalance makes Vzz more positive, but uneven p orbitals, which aren't counted, often outweigh it."]}, "run_times": {"this_property": ["r²SCAN single point with electric field gradients, 2 runs (10 atoms): 17 s (1,350 k-points) and 24 s (2,646 k-points) on 16 vCPUs (AMD EPYC).", "r²SCAN single point (10 atoms, 576 k-points): 28 s on 4 vCPUs (AMD EPYC).", "Together these used 13 vCPU-minutes."]}}